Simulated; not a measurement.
{"title": "Diffusion of Sc through V₂AlC, by Al vacancies", "series": ["Guests in V₂AlC, on the Al site", "Sc in conducting carbides, on a metal's site"], "method": "Plane-wave PAW DFT in our DFT code, in a neutral periodic cell of the ideal crystal, of fixed size, at 0 K, with no zero-point energy or spin–orbit coupling. The learned potential PET-OMat-S 1.0 proposed starting structures, and gives none of the values. r²SCAN relaxed them with quicker settings: a 2×2×2 k-mesh, a smearing of 0.2 eV, coarser grids, larger cores for a host's late metals, and plane waves that fade out around 390 eV. r²SCAN's energies are single points at those structures, on a 6×6×5 mesh (interpolated from a coarser one) with that cutoff at 390 eV and a search for lower electronic and magnetic states, and are extrapolated from a smearing of 0.1 eV to none. PBEsol, RPBE and optB86b-vdW gave single points on the coarse mesh, with spin only where r²SCAN has moments and with those structures stretched to each one's own lattice, and take r²SCAN's correction for the mesh.", "search": "The potential found 10 forms and tried 37 paths between them. r²SCAN then made 11 relaxations, screened the saddles that could matter by single points, and made 3 climbing-image elastic bands, from bent starts. No saddle's vibrations were calculated. The search allows one vacancy, within 5.7 Å of the guest, and at most one host atom on a wrong site, so it leaves out clusters of vacancies. This is diffusion through the perfect lattice, while in a real film grain boundaries are often much faster.", "definitions": "The migration barrier is the highest saddle of the lowest path found on which the guest can travel without end, over the defect's lowest form. The pair has to travel as a whole, so the vacancy must also get round the guest, or leave it and come back. A binding energy is positive where the two attract. The activation energies are the highest saddle over the lone guest on its site, with and without the cost of making the vacancy, and hold at low temperature while few guests are paired. But where a vacancy costs less than the binding energy, most guests on these sites are paired in equilibrium, so the one with equilibrium vacancies counts from the pair, and equals the migration barrier. Clusters aren't allowed for. A guest that prefers another sort of site has to pay that difference too. A removed host atom joins its own pure element (body-centred cubic V; face-centred cubic Al; diamond), so energies for different sites aren't for one equilibrium. A relaxation volume is by how much the defect would swell the crystal at a fixed shape (which the bulk modulus also assumes), and directions are on the conventional cell's three axes.", "known_errors": "Against measurements, the main method's activation energies with equilibrium vacancies, taken at a pure element's chemical potential or midway between the two and not at these records' narrower limits, were 51% off on average (2.25 eV, and at worst 101% too high, for Mo in MoSi₂) for 10 cases in TiC, ZrC, NbC, NiAl, MoSi₂, TiSi₂, CoSi₂ and TiN, and 9 were too high. That misses our mark for the values. The other functionals erred alike. The cell's size and the search's limits explain a part. The rest, which wasn't tested, is probably that real samples are off stoichiometry, and diffuse by clusters of defects or along boundaries. So diffusion in a real film may be many decades faster. The barrier wasn't checked apart from the other terms. In tests, a final mesh 1.6 times as dense moved 9 barriers by 0.01 eV on average (0.4% of their size, and 0.03 eV at most), and 21 vacancies' formation energies by 0.03 eV on average (1.4% of their size, and 0.13 eV at most). Cells of twice the size moved 14 barriers by 0.09 eV on average (3.0% of their size, and 0.39 eV at most), and 12 vacancies' formation energies by 0.07 eV on average (2.3% of their size, and 0.29 eV at most). VASP in our DFT code's place moved 7 barriers by 0.01 eV on average (0.3% of their size, and 0.02 eV at most), and 4 vacancies' formation energies by 0.01 eV on average (0.3% of their size, and 0.02 eV at most). The search can miss a lower path or form. Of 53 routes that a test searched again, twice as hard and with other potentials, 4 ended with a saddle or a resting form over 0.1 eV lower, and 2 with one that much higher, by up to 23% of the barrier. Binding energies are less sure in proportion. The denser mesh moved 7 of them by 0.03 eV on average (9% of their size, and 0.06 eV at most), and the larger cells moved 10 by 0.04 eV (10%, and 0.14 eV at most).", "doubts": ["Some of these results are doubtful; see the notes after them."], "host": {"name": "V₂AlC", "structure": "layered MAX phase", "space_group": "P6_3/mmc (194)", "r²SCAN lattice constants, Å": [2.886, 2.886, 13.119], "r²SCAN bulk modulus, GPa": 185, "supercell": "128 sites, at least 11.54 Å from their images", "formation energy, eV per atom": {"r²SCAN": -0.62, "PBEsol": -0.58, "RPBE": -0.56, "optB86b-vdW": -0.57}}, "values": {"migration barrier, eV": {"r²SCAN": 0.91, "PBEsol": 0.88, "RPBE": 0.83, "optB86b-vdW": 0.85}, "vacancy's formation energy, eV": {"against pure Al": {"r²SCAN": 2.98, "PBEsol": 2.94, "RPBE": 2.66, "optB86b-vdW": 2.86}}, "activation energy with equilibrium vacancies, eV": {"against pure Al": {"r²SCAN": 3.89, "PBEsol": 3.82, "RPBE": 3.49, "optB86b-vdW": 3.72}}, "binding energy of the lowest pair, eV": {"r²SCAN": 0.0, "PBEsol": 0.0, "RPBE": 0.0, "optB86b-vdW": 0.0}, "activation energy at a fixed concentration of vacancies, eV": {"r²SCAN": 0.91, "PBEsol": 0.88, "RPBE": 0.83, "optB86b-vdW": 0.85}, "r²SCAN binding energy of a pair 5.0 Å apart, eV": 0.0, "the path's highest hop that moves the guest": {"in which": "the guest moves 2.65 Å", "its top over the lowest pair, eV": {"r²SCAN": 0.75, "PBEsol": 0.68, "RPBE": 0.7, "optB86b-vdW": 0.71}}, "directions": "That barrier is for travel within the (0 0 1) plane or any equivalent. No way in all three dimensions was established. A vacancy that goes further than 5.7 Å from the guest wasn't tried, and might open more directions at that barrier.", "agreement": "r²SCAN, PBEsol, RPBE and optB86b-vdW put the migration barrier from 0.83 to 0.91 eV, a spread of 9% of r²SCAN's value."}, "rates": {"about": "Each is log₁₀ of a rate in s⁻¹, as ν exp(−E/kT) with that functional's energy. ν is 4.6 THz, the frequency in a sine-shaped well of the limiting hop's r²SCAN height, length and mass. That leaves out the entropy and the number of equivalent hops, which can add two or more decades, and an error of 0.1 eV is 0.75 decades at 400 °C.", "one pair's passages over the highest saddle": {"100 °C": {"r²SCAN": 0.4, "PBEsol": 0.8, "RPBE": 1.5, "optB86b-vdW": 1.1}, "400 °C": {"r²SCAN": 5.9, "PBEsol": 6.1, "RPBE": 6.5, "optB86b-vdW": 6.3}, "800 °C": {"r²SCAN": 8.4, "PBEsol": 8.5, "RPBE": 8.8, "optB86b-vdW": 8.7}}}, "the lowest form, in r²SCAN": {"form": "The guest is on a site of Al, 0.02 Å from its centre. Empty site: Al (5.0 Å from the guest).", "guest's nearest atoms' distances, Å": {"V": [2.77, 2.77, 2.78, 2.78, 2.79, 2.79], "Al": [2.91, 2.91, 2.93, 2.93, 2.93, 2.93]}, "guest's moment, μB": 0.0, "relaxation volume, Å³": 5.7, "atoms around the guest (x y z from it, Å)": "V 1.45 0.84 2.20; V 1.45 0.84 -2.20; V -0.02 -1.71 2.20; V -1.49 0.84 2.20; V -1.49 0.84 -2.20; V -0.02 -1.71 -2.20; Al -1.50 2.49 0.00; Al 1.40 -2.55 0.00; Al 1.54 2.49 0.00; Al 2.93 0.09 0.00; Al -1.45 -2.55 0.00; Al -2.93 0.02 0.00"}, "the highest saddle, in r²SCAN": {"on a hop in which": "an atom of Al moves 2.77 Å", "that atom's nearest atoms' distances, Å": {"Al": [2.49, 2.72], "V": [2.52, 2.52, 2.89, 2.9, 2.94, 2.94]}, "guest's nearest atoms' distances, Å": {"V": [2.72, 2.72, 2.77, 2.77, 2.87, 2.87], "Al": [2.85, 2.87, 2.95, 2.98, 2.99]}, "guest's moment, μB": 0.0, "relaxation volume, Å³": 7.6, "atoms around the guest (x y z from it, Å)": "V 1.29 0.89 -2.22; V 1.29 0.89 2.22; V -0.17 -1.67 -2.20; V -0.17 -1.67 2.20; Al 1.36 2.51 0.00; V -1.62 0.87 2.20; V -1.62 0.87 -2.20; Al 1.35 -2.53 0.00; Al -1.58 -2.49 0.00; Al -2.98 0.05 0.00; Al -1.60 2.52 0.00"}, "path": {"about": "Energies here are r²SCAN's with the quicker settings, over form A, which is the lowest with the final ones. These hops can be repeated without end, and each round advances the guest by 2.5 Å along [1 -1 0] on average.", "forms": {"A": {"energy, eV": 0.0, "form": "The guest is on a site of Al, 0.02 Å from its centre. Empty site: Al (5.0 Å from the guest)."}, "B": {"energy, eV": 0.02, "form": "The guest is on a site of Al, 0.04 Å from its centre. Empty site: Al (5.0 Å from the guest)."}, "C": {"energy, eV": 0.13, "form": "The guest is on a site of Al, 0.12 Å from its centre. Empty site: Al (2.8 Å from the guest)."}}, "hops": [{"from": "B", "to": "C", "in which": "an atom of Al moves 2.77 Å", "top, eV": 0.94}, {"from": "C", "to": "C", "in which": "an atom of Al moves 2.74 Å", "top, eV": 0.84}, {"from": "C", "to": "C", "in which": "the guest moves 2.65 Å", "top, eV": 0.82}, {"from": "C", "to": "B", "in which": "an atom of Al moves 2.77 Å", "top, eV": 0.94}]}, "notes_on_the_results": {"doubts": ["A host atom's hop limits the path, and atoms can take wrong sites well under its top. Cycles with two host atoms on wrong sites weren't tried, so the barrier is an upper bound."]}, "run_times": ["r²SCAN relaxation of the perfect supercell, in our DFT code (128 atoms): 65 s on 16 vCPUs (AMD EPYC).", "r²SCAN single points at the full cutoff, on the fine mesh with a search for lower electronic states, and on the coarse mesh, in our DFT code, 2 runs (127 to 128 atoms): 809 to 1,558 s each on 16 vCPUs (AMD EPYC).", "single points in PBEsol, RPBE, optB86b-vdW, in our DFT code, 2 runs (127 to 128 atoms): 161 to 207 s each on 8 vCPUs (AMD EPYC).", "relaxations of a reference crystal or molecule in each functional, in our DFT code, 10 runs (1 to 8 atoms): 4 to 51 s each on 8 vCPUs (AMD EPYC, Intel Xeon).", "a search for forms and paths with the learned potential PET-OMat-S 1.0, which only proposes structures (127 atoms): 329 s on 8 vCPUs (Intel Xeon).", "a stretch of the search for the lowest path, which is many r²SCAN relaxations and elastic bands, in our DFT code (127 atoms): 70 s on one H100.", "r²SCAN single points at the full cutoff, on the fine mesh with a search for lower electronic states, and on the coarse mesh, in our DFT code, 6 runs (127 to 128 atoms): 36 to 85 s each on one H100.", "single points in PBEsol, RPBE, optB86b-vdW, in our DFT code, 2 runs (127 to 128 atoms): 17 to 59 s each on one H100.", "a search for single sites' forms with the learned potential PET-OMat-S 1.0, which only proposes structures, 2 runs (127 to 128 atoms): 68 to 288 s each on 4 vCPUs (AMD EPYC).", "r²SCAN relaxations of one site, in our DFT code, 2 runs (127 to 128 atoms): 125 to 174 s each on 8 vCPUs (AMD EPYC, AMD EPYC 9755)."]}